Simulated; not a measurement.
{"formula": "AlTa7N8", "space_group": "Fm-3m", "property": "electric field gradients and quadrupole couplings", "method": {"name": "r²SCAN", "program": "dft", "known_error": "In our tests on 74 crystals, 83 quadrupole couplings of various elements lay typically 10% from the measured ones, and within 25% four times in five, though small ones can be far off."}, "notes": ["The gradients are for atoms at rest. Vzz is the tensor's principal value of largest size. A coupling is the size of eQVzz/h, for the isotope's tabulated quadrupole moment Q (Stone, IAEA, INDC(NDS)-0833, 2021). A site's number counts its element's sites in the structure's order.", "Spin–orbit coupling is left out, which can move the gradients at and beside Ta. In our tests it moved some heavy elements' by next to nothing, and Bi's in Bi₂Se₃ by over half."], "structure": {"cell": {"a": 8.722}, "sites": [["Al", "4a", 0, 0, 0], ["Ta", "4b", 0.5, 0.5, 0.5], ["Ta", "24d", 0, 0.25, 0.25], ["N", "8c", 0.25, 0.25, 0.25], ["N", "24e", 0.2285, 0, 0]], "relaxed_in": "r²SCAN", "starting_structure": "an ordered model of a disordered alloy, made by putting other elements into a structure from the Materials Project or the Crystallography Open Database and relaxing it with the learned potential PET-OMat"}, "values": {"sites": {"Al": {"Vzz_1e21_V_per_m2": 0.0}, "Ta1": {"Vzz_1e21_V_per_m2": 0.0}, "Ta2": {"Vzz_1e21_V_per_m2": -7.11, "asymmetry": 0.05, "isotope": "181Ta", "quadrupole_coupling_size_MHz": 545, "highest_NQR_line_MHz": 117}, "N1": {"Vzz_1e21_V_per_m2": 0.0}, "N2": {"Vzz_1e21_V_per_m2": 0.99, "asymmetry": 0.0, "Vzz_axis": "along ⟨100⟩ (towards a neighbouring Al)", "isotope": "14N", "quadrupole_coupling_size_MHz": 0.489, "highest_NQR_line_MHz": 0.367}}}, "ground_state": {"method": "r²SCAN", "program": "dft", "energy_above_hull_meV_per_atom": 373, "magnetic_order": "none"}, "notes_on_the_results": {"notes": ["By Löwdin's projections, N2's p orbital along the axis of Vzz holds 1.43 electrons, and the two across it 1.45 each on average. These counts move charge from anions to cations, so they compare only between sites with like neighbours, and to about 0.03 electron. In our tests an imbalance of under 0.2 electron followed the gradient poorly.", "At Ta2, a coarser mesh of k-points may change the gradient by up to a quarter, or by 0.04 × 10²¹ V/m² where it is small."]}, "run_times": {"this_property": ["r²SCAN single point with electric field gradients, 2 runs (16 atoms): 9 s (8×8×8 k-mesh) and 15 s (11×11×11 k-mesh) on 4 vCPUs (AMD EPYC).", "r²SCAN single point (16 atoms, 11×11×11 k-mesh): 17 s on 4 vCPUs (AMD EPYC).", "Together these used 2.7 vCPU-minutes."]}}